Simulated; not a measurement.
{"formula": "Cs3KAg2Sb2", "space_group": "Pm", "property": "refractive index and optical absorption", "method": {"name": "r²SCAN+rVV10 by independent particles, moved to HSE06's gap, without excitons, local fields, phonons or spin–orbit coupling", "program": "dft", "known_error": "In our tests on 54 crystals with direct gaps over 1.2 eV, it missed the refractive index measured below the gap by 3% on average, while Abbe numbers were about a quarter too high, and absorption near the edge was often only half the measured."}, "notes": ["If p, d or f levels of Sb form a band edge, spin–orbit coupling mixes them, which can brighten a weak or forbidden transition, though not one that parity forbids, and can shrink the spread between polarisations.", "The onsets share the error of HSE06's gap. In our tests on 80 compounds of Cu or Ag, HSE06 missed the measured gap by 0.35 eV on average, and was usually too narrow.", "The remaining notes are on the crystal's structure and ground state.", "The gap in r²SCAN+rVV10 is typically 20 to 30% too narrow, by our tests."], "caution": "Some of these results are doubtful; see the notes after them.", "structure": {"cell": {"a": 6.673, "b": 6.547, "c": 7.472, "beta": 106.61}, "sites": [["Cs", "1a", 0, 0, 0], ["Cs", "1a", 0.3646, 0, 0.6785], ["Cs", "1b", 0.0956, 0.5, 0.3457], ["K", "1b", 0.748, 0.5, 0.6652], ["Ag", "2c", 0.5452, 0.2436, 0.1811], ["Sb", "1a", 0.7916, 0, 0.4418], ["Sb", "1b", 0.3292, 0.5, 0.9144]], "relaxed_in": "r²SCAN+rVV10", "starting_structure": "a calculated one from the Open Quantum Materials Database"}, "values": {"refractive_index_at_long_wavelengths": 2.61, "electronic_permittivity": 6.81, "refractive_index_at_589_nm": 3.3, "refractive_index_at_589_nm_by_polarisation": {"at 32° from a": 2.77, "along b": 3.52, "at 49° from c": 3.55}, "birefringence_at_long_wavelengths": 0.364, "birefringence_at_589_nm": 0.786, "abbe_number": null, "onset_of_direct_absorption_at_1_per_μm_eV": 1.87, "onset_above_band_gap_eV": 0.23, "onset_of_direct_absorption_at_10_per_μm_eV": 2.36, "direct_absorption_at_589_nm_per_μm": 1.5, "efficiency_of_an_ideal_solar_cell_0.5_μm_thick_by_direct_absorption_percent": 22.1}, "ground_state": {"method": "r²SCAN+rVV10", "program": "dft", "energy_above_hull_meV_per_atom": 12, "magnetic_order": "none"}, "notes_on_the_results": {"notes": ["Every transition is moved up by 0.31 eV, which makes the least direct gap 1.64 eV, as in HSE06. That is also its band gap.", "The transition across r²SCAN+rVV10's least direct gap, at Γ, is weak: its Kane energy 2|p|²/m is 0.23 eV, as a mean over polarisations. The first transition at that point whose mean Kane energy is 1 eV or more lies 0.61 eV higher.", "Some polarisation reaches 1 per μm at 1.73 eV, and at 2.20 eV all of them do, a spread of 0.47 eV. The first polarisation lies at 32° from a and the last along b, 90° apart.", "Up to 9 eV, the mean ε₂, smoothed by 0.1 eV, has a peak of 12 at 3.2 eV.", "Light of 589 nm lies above the direct gap, so the index there is the real part of a complex one, which we haven't tested and which can change fast with the wavelength. The mean index rises by 0.5450 from 656 to 486 nm, for an Abbe number of 4.2, which doesn't count, since the crystal absorbs at or near those wavelengths.", "Sunlight (AM1.5G) offers 24.4 mA/cm² above the band gap of 1.64 eV, of which a film 500 nm thick on a mirror, with no reflection at its front, absorbs 18.0. With only the radiative loss of a perfect absorber with that gap, a film's efficiency would be 22.1%."]}, "run_times": {"this_property": ["HSE06 single point with band energies (8 atoms, 48 k-points, bands at 6 k-points): 43 s on 16 vCPUs (Intel Xeon).", "r²SCAN+rVV10 single point with independent-particle optics (8 atoms, 60 k-points, 30-point k-mesh for the optics, 105 bands, k·p interpolation between the k-points): 90 s on 4 vCPUs (Intel Xeon).", "r²SCAN+rVV10 single point with independent-particle optics (8 atoms, 60 k-points, 1 k-point for the optics, 15 empty bands): 61 s on 4 vCPUs (Intel Xeon).", "Together these used 22 vCPU-minutes."]}}